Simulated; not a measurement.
{"formula": "Ba3PdP", "space_group": "P2_1/c", "property": "electric field gradients and quadrupole couplings", "method": {"name": "r²SCAN+rVV10", "program": "dft", "known_error": "In our tests on 74 crystals, none a known magnet or with a U, 83 quadrupole couplings lay typically 10% from the measured ones, but small ones can be far off, and in four salts with nearly degenerate d orbitals Fe's Mössbauer splittings were mostly 1.6 to 3 times too large."}, "notes": ["The gradients are for atoms at rest. Vzz is the tensor's principal value of largest size. A coupling is the size of eQVzz/h, for the isotope's tabulated quadrupole moment Q (Stone, IAEA, INDC(NDS)-0833, 2021). A site's number counts its element's sites in the structure's order.", "The gradients are those of the magnetic state, whose order, uneven filling of the orbitals or slight distortion can give a site a gradient or an asymmetry that the structure's symmetry forbids. Where it makes a site's atoms differ, the largest is given. An NQR line leaves out the hyperfine field of that order, which would split it."], "caution": "Some of these results are doubtful; see the notes after them.", "structure": {"cell": {"a": 9.53, "b": 8.38, "c": 8.857, "beta": 98.73}, "sites": [["Ba", "4e", 0.0752, 0.0061, 0.2095], ["Ba", "4e", 0.2945, 0.1293, 0.5972], ["Ba", "4e", 0.374, 0.7019, 0.4841], ["Pd", "4e", 0.0528, 0.6664, 0.0167], ["P", "4e", 0.419, 0.0544, 0.2705]], "relaxed_in": "r²SCAN+rVV10", "starting_structure": "a calculated one from the Alexandria database"}, "values": {"sites": {"Ba1": {"Vzz_1e21_V_per_m2": -6.42, "asymmetry": 0.82, "Vzz_axis": "at 82° to its shortest bond (to Pd)", "isotope": "137Ba", "quadrupole_coupling_size_MHz": 36.6, "highest_NQR_line_MHz": 20.3}, "Ba2": {"Vzz_1e21_V_per_m2": 6.98, "asymmetry": 0.81, "Vzz_axis": "at 73° to its shortest bond (to P)", "isotope": "137Ba", "quadrupole_coupling_size_MHz": 39.8, "highest_NQR_line_MHz": 22.0}, "Ba3": {"Vzz_1e21_V_per_m2": -7.37, "asymmetry": 0.55, "Vzz_axis": "at 12° to its shortest bond (to P)", "isotope": "137Ba", "quadrupole_coupling_size_MHz": 42.1, "highest_NQR_line_MHz": 22.1}, "Pd": {"Vzz_1e21_V_per_m2": null}, "P": {"Vzz_1e21_V_per_m2": 1.12, "asymmetry": 0.9}}}, "ground_state": {"method": "r²SCAN+rVV10", "program": "dft", "energy_above_hull_meV_per_atom": 33, "magnetic_order": "ferromagnetic", "kind_of_order_is_decided_in_this_method": false}, "notes_on_the_results": {"notes": ["In 10²¹ V/m², Vzz comes out as −5.86 (asymmetry 0.42) at Pd. That isn't given as a value, since it's what is left of large parts that cancel, on which our codes have disagreed.", "At P, a coarser mesh of k-points may change the gradient by up to a quarter, or by 0.04 × 10²¹ V/m² where it is small.", "Where the asymmetry is near 1, Vzz's sign and axis say little.", "The remaining notes are on the crystal's structure and ground state.", "The magnetic order is undecided, since a rougher run with opposed spins, which are slight within the atomic spheres, ended near or below parallel spins and wasn't followed up. DFT often gives a metal weak moments that the real one lacks, so this one's may not be real."]}, "run_times": {"this_property": ["r²SCAN+rVV10 single point with electric field gradients, 2 runs (20 atoms, spin-polarised): 2.1 min (126 k-points) and 3.2 min (280 k-points) on 16 vCPUs (AMD EPYC)."]}}